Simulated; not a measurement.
{"series": "A dangling bond takes a halogen from a molecule (the etchant: COF₂; the atom's end groups: none; the atom's bonds to the solid: 3)", "what_changes": "the surface and its site", "about": "These values are gathered from the members' own records, and the series may have further members that aren't given here. A pair of members is compared in the methods that have both. The methods disagree on it if two put it in opposite orders, each by more than any stated margin, and it's otherwise too close to tell if one is within that margin. Signs are counted likewise. A percentage is null where the mean size is within the margin. Agreement between methods doesn't show that they're right.", "quantities": [{"quantity": "the barrier from the lowest earlier minimum on the surface to the saddle, in eV", "methods_and_checks": ["Plane-wave PAW DFT on slabs in the DFT code, with no zero-point terms. A learned potential proposed the structures, r²SCAN+rVV10 converged them, and any other method is a single point on those. For five abstractions of H from silanes and germane by H or Br atoms in the gas, whose measured activation energies are 0.03 to 0.22 eV, r²SCAN+rVV10 and HSE06-D3(BJ) gave no barrier, and CCSD(T) on r²SCAN+rVV10's paths was 67% too low, so all missed our mark. RPBE has no dispersion term, so can put a state that dispersion binds, as it does a large adsorbed molecule, far too high. The methods' agreement is therefore also counted without it. A value “on a cluster” is a hybrid's on the slab, corrected to the named method on a cluster that is cut from it, and so isn't independent of that hybrid's."], "members": [{"member": "Si(100)-(2×1), with one F on each dimer atom; site 1; (*Si)₂(*SiF)Si", "note": "Its own record lists a doubt.", "r²SCAN+rVV10": 1.25, "HSE06-D3(BJ)": 1.54, "rev-vdW-DF2": 1.04, "RPBE": 1.11, "ωB97M-V on a cluster": 1.61}, {"member": "Si(111), with one F on each top Si atom; site 1; (*Si)₃Si", "note": "Its own record lists a doubt.", "r²SCAN+rVV10": 1.21, "HSE06-D3(BJ)": 1.49, "rev-vdW-DF2": 0.96, "RPBE": 0.99, "ωB97M-V on a cluster": 1.56}], "agreement": {"margin": 0.03, "all methods but RPBE and ωB97M-V on a cluster": {"on_each_member's_sign": {"agree": 2, "disagree": 0}, "on_each_pair's_order": {"agree": 1, "disagree": 0}}, "all methods": {"on_each_member's_sign": {"agree": 2, "disagree": 0}, "on_each_pair's_order": {"agree": 1, "disagree": 0}}, "HSE06-D3(BJ) against r²SCAN+rVV10": {"on_each_member's_sign": {"agree": 2, "disagree": 0}, "on_each_pair's_order": {"agree": 1, "disagree": 0}, "mean_difference": 0.285, "mean_absolute_difference_as_percent_of_the_mean_size": 23.2, "mean_absolute_difference_in_changes_between_members_as_percent_of_their_mean_size": 25.0}, "rev-vdW-DF2 against r²SCAN+rVV10": {"on_each_member's_sign": {"agree": 2, "disagree": 0}, "on_each_pair's_order": {"agree": 1, "disagree": 0}, "mean_difference": -0.23, "mean_absolute_difference_as_percent_of_the_mean_size": 18.7, "mean_absolute_difference_in_changes_between_members_as_percent_of_their_mean_size": 100.0}, "RPBE against r²SCAN+rVV10": {"on_each_member's_sign": {"agree": 2, "disagree": 0}, "on_each_pair's_order": {"agree": 1, "disagree": 0}, "mean_difference": -0.18, "mean_absolute_difference_as_percent_of_the_mean_size": 14.6, "mean_absolute_difference_in_changes_between_members_as_percent_of_their_mean_size": 200.0}, "ωB97M-V on a cluster against r²SCAN+rVV10": {"on_each_member's_sign": {"agree": 2, "disagree": 0}, "on_each_pair's_order": {"agree": 1, "disagree": 0}, "mean_difference": 0.355, "mean_absolute_difference_as_percent_of_the_mean_size": 28.9, "mean_absolute_difference_in_changes_between_members_as_percent_of_their_mean_size": 25.0}}}, {"quantity": "the largest rise on the whole way from the reactants to the products, any desorption included, in eV", "methods_and_checks": ["Plane-wave PAW DFT on slabs in the DFT code, with no zero-point terms. A learned potential proposed the structures, r²SCAN+rVV10 converged them, and any other method is a single point on those. For five abstractions of H from silanes and germane by H or Br atoms in the gas, whose measured activation energies are 0.03 to 0.22 eV, r²SCAN+rVV10 and HSE06-D3(BJ) gave no barrier, and CCSD(T) on r²SCAN+rVV10's paths was 67% too low, so all missed our mark. RPBE has no dispersion term, so can put a state that dispersion binds, as it does a large adsorbed molecule, far too high. The methods' agreement is therefore also counted without it. A value “on a cluster” is a hybrid's on the slab, corrected to the named method on a cluster that is cut from it, and so isn't independent of that hybrid's."], "members": [{"member": "Si(100)-(2×1), with one F on each dimer atom; site 1; (*Si)₂(*SiF)Si", "note": "Its own record lists a doubt.", "r²SCAN+rVV10": 1.25, "HSE06-D3(BJ)": 1.54, "rev-vdW-DF2": 1.04, "RPBE": 1.27, "ωB97M-V on a cluster": 1.61}, {"member": "Si(111), with one F on each top Si atom; site 1; (*Si)₃Si", "note": "Its own record lists a doubt.", "r²SCAN+rVV10": 1.21, "HSE06-D3(BJ)": 1.49, "rev-vdW-DF2": 0.96, "RPBE": 1.08, "ωB97M-V on a cluster": 1.56}], "agreement": {"margin": 0.03, "all methods but RPBE and ωB97M-V on a cluster": {"on_each_member's_sign": {"agree": 2, "disagree": 0}, "on_each_pair's_order": {"agree": 1, "disagree": 0}}, "all methods": {"on_each_member's_sign": {"agree": 2, "disagree": 0}, "on_each_pair's_order": {"agree": 1, "disagree": 0}}, "HSE06-D3(BJ) against r²SCAN+rVV10": {"on_each_member's_sign": {"agree": 2, "disagree": 0}, "on_each_pair's_order": {"agree": 1, "disagree": 0}, "mean_difference": 0.285, "mean_absolute_difference_as_percent_of_the_mean_size": 23.2, "mean_absolute_difference_in_changes_between_members_as_percent_of_their_mean_size": 25.0}, "rev-vdW-DF2 against r²SCAN+rVV10": {"on_each_member's_sign": {"agree": 2, "disagree": 0}, "on_each_pair's_order": {"agree": 1, "disagree": 0}, "mean_difference": -0.23, "mean_absolute_difference_as_percent_of_the_mean_size": 18.7, "mean_absolute_difference_in_changes_between_members_as_percent_of_their_mean_size": 100.0}, "RPBE against r²SCAN+rVV10": {"on_each_member's_sign": {"agree": 2, "disagree": 0}, "on_each_pair's_order": {"agree": 1, "disagree": 0}, "mean_difference": -0.055, "mean_absolute_difference_as_percent_of_the_mean_size": 6.1, "mean_absolute_difference_in_changes_between_members_as_percent_of_their_mean_size": 375.0}, "ωB97M-V on a cluster against r²SCAN+rVV10": {"on_each_member's_sign": {"agree": 2, "disagree": 0}, "on_each_pair's_order": {"agree": 1, "disagree": 0}, "mean_difference": 0.355, "mean_absolute_difference_as_percent_of_the_mean_size": 28.9, "mean_absolute_difference_in_changes_between_members_as_percent_of_their_mean_size": 25.0}}}, {"quantity": "the saddle's energy from the gas, in eV", "methods_and_checks": ["Plane-wave PAW DFT on slabs in the DFT code, with no zero-point terms. A learned potential proposed the structures, r²SCAN+rVV10 converged them, and any other method is a single point on those. For five abstractions of H from silanes and germane by H or Br atoms in the gas, whose measured activation energies are 0.03 to 0.22 eV, r²SCAN+rVV10 and HSE06-D3(BJ) gave no barrier, and CCSD(T) on r²SCAN+rVV10's paths was 67% too low, so all missed our mark. RPBE has no dispersion term, so can put a state that dispersion binds, as it does a large adsorbed molecule, far too high. The methods' agreement is therefore also counted without it. A value “on a cluster” is a hybrid's on the slab, corrected to the named method on a cluster that is cut from it, and so isn't independent of that hybrid's."], "members": [{"member": "Si(100)-(2×1), with one F on each dimer atom; site 1; (*Si)₂(*SiF)Si", "note": "Its own record lists a doubt.", "r²SCAN+rVV10": 0.82, "HSE06-D3(BJ)": 1.18, "rev-vdW-DF2": 0.7, "RPBE": 1.27, "ωB97M-V on a cluster": 1.26}, {"member": "Si(111), with one F on each top Si atom; site 1; (*Si)₃Si", "note": "Its own record lists a doubt.", "r²SCAN+rVV10": 0.92, "HSE06-D3(BJ)": 1.24, "rev-vdW-DF2": 0.73, "RPBE": 1.08, "ωB97M-V on a cluster": 1.32}], "agreement": {"margin": 0.03, "all methods but RPBE and ωB97M-V on a cluster": {"on_each_member's_sign": {"agree": 2, "disagree": 0}, "on_each_pair's_order": {"agree": 0, "disagree": 0, "too_close_to_tell": 1}}, "all methods": {"on_each_member's_sign": {"agree": 2, "disagree": 0}, "on_each_pair's_order": {"agree": 0, "disagree": 1}}, "HSE06-D3(BJ) against r²SCAN+rVV10": {"on_each_member's_sign": {"agree": 2, "disagree": 0}, "on_each_pair's_order": {"agree": 1, "disagree": 0}, "mean_difference": 0.34, "mean_absolute_difference_as_percent_of_the_mean_size": 39.1, "mean_absolute_difference_in_changes_between_members_as_percent_of_their_mean_size": 40.0}, "rev-vdW-DF2 against r²SCAN+rVV10": {"on_each_member's_sign": {"agree": 2, "disagree": 0}, "on_each_pair's_order": {"agree": 0, "disagree": 0, "too_close_to_tell": 1}, "mean_difference": -0.155, "mean_absolute_difference_as_percent_of_the_mean_size": 17.8, "mean_absolute_difference_in_changes_between_members_as_percent_of_their_mean_size": 70.0}, "RPBE against r²SCAN+rVV10": {"on_each_member's_sign": {"agree": 2, "disagree": 0}, "on_each_pair's_order": {"agree": 0, "disagree": 1}, "mean_difference": 0.305, "mean_absolute_difference_as_percent_of_the_mean_size": 35.1, "mean_absolute_difference_in_changes_between_members_as_percent_of_their_mean_size": 290.0}, "ωB97M-V on a cluster against r²SCAN+rVV10": {"on_each_member's_sign": {"agree": 2, "disagree": 0}, "on_each_pair's_order": {"agree": 1, "disagree": 0}, "mean_difference": 0.42, "mean_absolute_difference_as_percent_of_the_mean_size": 48.3, "mean_absolute_difference_in_changes_between_members_as_percent_of_their_mean_size": 40.0}}}, {"quantity": "the adsorption energy, in eV", "methods_and_checks": ["Plane-wave PAW DFT on slabs in the DFT code, with no zero-point terms. A learned potential proposed the structures, r²SCAN+rVV10 converged them, and any other method is a single point on those. For five abstractions of H from silanes and germane by H or Br atoms in the gas, whose measured activation energies are 0.03 to 0.22 eV, r²SCAN+rVV10 and HSE06-D3(BJ) gave no barrier, and CCSD(T) on r²SCAN+rVV10's paths was 67% too low, so all missed our mark. RPBE has no dispersion term, so can put a state that dispersion binds, as it does a large adsorbed molecule, far too high. The methods' agreement is therefore also counted without it. A value “on a cluster” is a hybrid's on the slab, corrected to the named method on a cluster that is cut from it, and so isn't independent of that hybrid's."], "members": [{"member": "Si(100)-(2×1), with one F on each dimer atom; site 1; (*Si)₂(*SiF)Si", "note": "Its own record lists a doubt.", "r²SCAN+rVV10": -0.43, "CCSD(T) on a cluster": -0.35, "HSE06-D3(BJ)": -0.36, "rev-vdW-DF2": -0.34, "RPBE": 0.15, "ωB97M-V on a cluster": -0.35}, {"member": "Si(111), with one F on each top Si atom; site 1; (*Si)₃Si", "note": "Its own record lists a doubt.", "r²SCAN+rVV10": -0.29, "CCSD(T) on a cluster": -0.23, "HSE06-D3(BJ)": -0.25, "rev-vdW-DF2": -0.23, "RPBE": 0.09, "ωB97M-V on a cluster": -0.24}], "agreement": {"margin": 0.03, "all methods but CCSD(T) on a cluster and RPBE and ωB97M-V on a cluster": {"on_each_member's_sign": {"agree": 2, "disagree": 0}, "on_each_pair's_order": {"agree": 1, "disagree": 0}}, "all methods": {"on_each_member's_sign": {"agree": 0, "disagree": 2}, "on_each_pair's_order": {"agree": 0, "disagree": 1}}, "HSE06-D3(BJ) against r²SCAN+rVV10": {"on_each_member's_sign": {"agree": 2, "disagree": 0}, "on_each_pair's_order": {"agree": 1, "disagree": 0}, "mean_difference": 0.055, "mean_absolute_difference_as_percent_of_the_mean_size": 15.3, "mean_absolute_difference_in_changes_between_members_as_percent_of_their_mean_size": 21.4}, "rev-vdW-DF2 against r²SCAN+rVV10": {"on_each_member's_sign": {"agree": 2, "disagree": 0}, "on_each_pair's_order": {"agree": 1, "disagree": 0}, "mean_difference": 0.075, "mean_absolute_difference_as_percent_of_the_mean_size": 20.8, "mean_absolute_difference_in_changes_between_members_as_percent_of_their_mean_size": 21.4}, "CCSD(T) on a cluster against r²SCAN+rVV10": {"on_each_member's_sign": {"agree": 2, "disagree": 0}, "on_each_pair's_order": {"agree": 1, "disagree": 0}, "mean_difference": 0.07, "mean_absolute_difference_as_percent_of_the_mean_size": 19.4, "mean_absolute_difference_in_changes_between_members_as_percent_of_their_mean_size": 14.3}, "RPBE against r²SCAN+rVV10": {"on_each_member's_sign": {"agree": 0, "disagree": 2}, "on_each_pair's_order": {"agree": 0, "disagree": 1}, "mean_difference": 0.48, "mean_absolute_difference_as_percent_of_the_mean_size": 133.3, "mean_absolute_difference_in_changes_between_members_as_percent_of_their_mean_size": 142.9}, "ωB97M-V on a cluster against r²SCAN+rVV10": {"on_each_member's_sign": {"agree": 2, "disagree": 0}, "on_each_pair's_order": {"agree": 1, "disagree": 0}, "mean_difference": 0.065, "mean_absolute_difference_as_percent_of_the_mean_size": 18.1, "mean_absolute_difference_in_changes_between_members_as_percent_of_their_mean_size": 21.4}}}, {"quantity": "the reaction energy, in eV", "methods_and_checks": ["Plane-wave PAW DFT on slabs in the DFT code, with no zero-point terms. A learned potential proposed the structures, r²SCAN+rVV10 converged them, and any other method is a single point on those. For five abstractions of H from silanes and germane by H or Br atoms in the gas, whose measured activation energies are 0.03 to 0.22 eV, r²SCAN+rVV10 and HSE06-D3(BJ) gave no barrier, and CCSD(T) on r²SCAN+rVV10's paths was 67% too low, so all missed our mark. RPBE has no dispersion term, so can put a state that dispersion binds, as it does a large adsorbed molecule, far too high. The methods' agreement is therefore also counted without it. A value “on a cluster” is a hybrid's on the slab, corrected to the named method on a cluster that is cut from it, and so isn't independent of that hybrid's."], "members": [{"member": "Si(100)-(2×1), with one F on each dimer atom; site 1; (*Si)₂(*SiF)Si", "note": "Its own record lists a doubt.", "r²SCAN+rVV10": -0.41, "CCSD(T) on a cluster": -0.47, "HSE06-D3(BJ)": -0.25, "rev-vdW-DF2": -0.38, "RPBE": -0.36, "ωB97M-V on a cluster": -0.42}, {"member": "Si(111), with one F on each top Si atom; site 1; (*Si)₃Si", "note": "Its own record lists a doubt.", "r²SCAN+rVV10": -0.42, "CCSD(T) on a cluster": -0.47, "HSE06-D3(BJ)": -0.25, "rev-vdW-DF2": -0.4, "RPBE": -0.36, "ωB97M-V on a cluster": -0.42}], "agreement": {"margin": 0.03, "all methods but CCSD(T) on a cluster and RPBE and ωB97M-V on a cluster": {"on_each_member's_sign": {"agree": 2, "disagree": 0}, "on_each_pair's_order": {"agree": 0, "disagree": 0, "too_close_to_tell": 1}}, "all methods": {"on_each_member's_sign": {"agree": 2, "disagree": 0}, "on_each_pair's_order": {"agree": 0, "disagree": 0, "too_close_to_tell": 1}}, "HSE06-D3(BJ) against r²SCAN+rVV10": {"on_each_member's_sign": {"agree": 2, "disagree": 0}, "on_each_pair's_order": {"agree": 0, "disagree": 0, "too_close_to_tell": 1}, "mean_difference": 0.165, "mean_absolute_difference_as_percent_of_the_mean_size": 39.8, "mean_absolute_difference_in_changes_between_members_as_percent_of_their_mean_size": null}, "rev-vdW-DF2 against r²SCAN+rVV10": {"on_each_member's_sign": {"agree": 2, "disagree": 0}, "on_each_pair's_order": {"agree": 0, "disagree": 0, "too_close_to_tell": 1}, "mean_difference": 0.025, "mean_absolute_difference_as_percent_of_the_mean_size": 6.0, "mean_absolute_difference_in_changes_between_members_as_percent_of_their_mean_size": null}, "CCSD(T) on a cluster against r²SCAN+rVV10": {"on_each_member's_sign": {"agree": 2, "disagree": 0}, "on_each_pair's_order": {"agree": 0, "disagree": 0, "too_close_to_tell": 1}, "mean_difference": -0.055, "mean_absolute_difference_as_percent_of_the_mean_size": 13.3, "mean_absolute_difference_in_changes_between_members_as_percent_of_their_mean_size": null}, "RPBE against r²SCAN+rVV10": {"on_each_member's_sign": {"agree": 2, "disagree": 0}, "on_each_pair's_order": {"agree": 0, "disagree": 0, "too_close_to_tell": 1}, "mean_difference": 0.055, "mean_absolute_difference_as_percent_of_the_mean_size": 13.3, "mean_absolute_difference_in_changes_between_members_as_percent_of_their_mean_size": null}, "ωB97M-V on a cluster against r²SCAN+rVV10": {"on_each_member's_sign": {"agree": 2, "disagree": 0}, "on_each_pair's_order": {"agree": 0, "disagree": 0, "too_close_to_tell": 1}, "mean_difference": -0.005, "mean_absolute_difference_as_percent_of_the_mean_size": 1.2, "mean_absolute_difference_in_changes_between_members_as_percent_of_their_mean_size": null}}}]}